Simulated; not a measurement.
{"material": "amorphous Al₀.₇B₀.₃O₁.₅ on 4H-SiC", "family": "amorphous insulators on GaN and silicon carbide", "design": {"channel": "4H-SiC", "host": "Al", "guest": "B", "share": 0.3, "nitrogen": 0}, "what": "one periodic stack of amorphous Al₀.₇B₀.₃O₁.₅ and 4H-SiC(0001), with two interfaces", "formula": "Al32B14C120H24O81Si120", "method": "Quenched from the melt with the learned potential PET-MAD, and partly relaxed in r²SCAN with the channel's inner planes held. The barriers use this stack's line-up, HSE06 edges for the channel, and dielectric-dependent PBE0 edges for the vibrating glass. The channel is two mirrored halves, whose backs are capped with hydrogen and face each other across a gap.", "check_against_measurements": {"summary": "Barriers for holes were compared with 18 photoemission values from three groups, mostly of simple oxides on GaN. A change of insulator within one group's values was 0.63 eV off, against 1.03 eV for predicting no change, but among the metal oxides alone it was hardly better than predicting no change. Barriers for electrons failed the same check (1.6 eV off, no better than no change), and oxynitrides, the interface's own dipole and the other properties are unchecked.", "properties": {"barrier for holes": {"bar": "missed, with an error in a change of 0.63 eV, where 0.5 was allowed and predicting no change gives 1.03", "least_change_taken_as_resolved": "0.65 eV"}}, "failed": {"barrier for electrons": "an error in a change of 1.63 eV, against a bar of 0.50 and 1.60 for predicting no change"}}, "known_limit": "Against 12 measured cases on GaN and SiC, ten of this method's conduction edges were within about 0.8 eV, as often high as low. MgO's was about 3 eV too low, and that of an oxide of Al and Ti 1.5 eV too high. So a change in the barrier for electrons between insulators was no better than predicting none.", "caveats": ["By our own rule, a cell is partly crystallised if its cations' strongest Bragg peak is over half a perfect crystal's. Glassy ones have 0.15 to 0.4 of it, and some lie between.", "The hybrid's gaps of these glasses can miss those of real films by about 2 eV either way. Silica's is 9.9 eV against a measured 8.9 (Afanas'ev and Stesmans, 2000), and MgO's barriers on GaN are 2.3 eV for holes and 0.1 for electrons, against a measured 1.2 and 2.8 (Supardan and colleagues, 2019)."], "against_photoemission": "This very pair wasn't compared. In the check's Al₂O₃ on 4H-SiC, the insulator's conduction edge over the channel's valence edge is 0.82 eV below one group's measured value, and the barrier for holes is 0.71 eV above one group's measured value. This design may miss by another amount.", "quench_ps": 13.8, "partly_crystallised": false, "strongest_bragg_peak_of_the_cations": 0.293, "barriers_ev": {"electrons": 2.111, "holes": 2.913}, "r2scan_gap_at_one_k_point_ev": 1.949, "largest_force_left_ev_angstrom": 0.098, "structure_from_learned_potential": {"lattice_angstrom": [[9.228, 5.328, 0.0], [-9.228, 5.328, 0.0], [0.0, 0.0, 43.925]], "sites_fractional": [["Si", 0.0052, 0.5018, 0.6253], ["Si", 0.162, 0.8301, 0.6233], ["Si", 0.9974, 0.9967, 0.6233], ["Si", 0.1724, 0.3409, 0.6223], ["Si", 0.3331, 0.6719, 0.6206], ["Si", 0.3295, 0.1694, 0.626], ["Si", 0.5015, 0.5036, 0.623], ["Si", 0.6671, 0.8354, 0.6245], ["Si", 0.4963, 0.0006, 0.627], ["Si", 0.6646, 0.339, 0.6269], ["Si", 0.8344, 0.6668, 0.6248], ["Si", 0.8429, 0.1668, 0.6259], ["C", 0.165, 0.6675, 0.6081], ["C", 0.3317, 0.0014, 0.6112], ["C", 0.1643, 0.1679, 0.6101], ["C", 0.3362, 0.5047, 0.6077], ["C", 0.502, 0.8389, 0.6099], ["C", 0.4988, 0.3333, 0.6103], ["C", 0.6691, 0.6692, 0.6098], ["C", 0.8335, 0.0006, 0.6092], ["C", 0.6694, 0.169, 0.6143], ["C", 0.8343, 0.499, 0.6113], ["C", 0.9992, 0.8332, 0.6088], ["C", 0.0014, 0.3347, 0.6099], ["Si", 0.1657, 0.6666, 0.566], ["Si", 0.3333, 0.0004, 0.5675], ["Si", 0.1662, 0.1666, 0.5668], ["Si", 0.3338, 0.5006, 0.5657], ["Si", 0.5008, 0.8351, 0.5668], ["Si", 0.4999, 0.333, 0.5671], ["Si", 0.6674, 0.6673, 0.5669], ["Si", 0.8334, 0.0002, 0.5666], ["Si", 0.6672, 0.1672, 0.5683], ["Si", 0.8332, 0.4994, 0.5675], ["Si", 0.9996, 0.8331, 0.5663], ["Si", 0.9997, 0.3333, 0.5668], ["C", 0.1667, 0.5, 0.5524], ["C", 0.3333, 0.8333, 0.5524], ["C", 0.1667, 1.0, 0.5524], ["C", 0.3333, 0.3333, 0.5524], ["C", 0.5, 0.6667, 0.5524], ["C", 0.5, 0.1667, 0.5524], ["C", 0.6667, 0.5, 0.5524], ["C", 0.8333, 0.8333, 0.5524], ["C", 0.6667, 1.0, 0.5524], ["C", 0.8333, 0.3333, 0.5524], ["C", 0.0, 0.6667, 0.5524], ["C", 0.0, 0.1667, 0.5524], ["Si", 0.1667, 0.5, 0.5092], ["Si", 0.3333, 0.8333, 0.5092], ["Si", 0.1667, 1.0, 0.5092], ["Si", 0.3333, 0.3333, 0.5092], ["Si", 0.5, 0.6667, 0.5092], ["Si", 0.5, 0.1667, 0.5092], ["Si", 0.6667, 0.5, 0.5092], ["Si", 0.8333, 0.8333, 0.5092], ["Si", 0.6667, 1.0, 0.5092], ["Si", 0.8333, 0.3333, 0.5092], ["Si", 0.0, 0.6667, 0.5092], ["Si", 0.0, 0.1667, 0.5092], ["C", 0.1667, 0.6667, 0.4949], ["C", 0.3333, 0.0, 0.4949], ["C", 0.1667, 0.1667, 0.4949], ["C", 0.3333, 0.5, 0.4949], ["C", 0.5, 0.8333, 0.4949], ["C", 0.5, 0.3333, 0.4949], ["C", 0.6667, 0.6667, 0.4949], ["C", 0.8333, 0.0, 0.4949], ["C", 0.6667, 0.1667, 0.4949], ["C", 0.8333, 0.5, 0.4949], ["C", 0.0, 0.8333, 0.4949], ["C", 0.0, 0.3333, 0.4949], ["Si", 0.1667, 0.6667, 0.4519], ["Si", 0.3333, 0.0, 0.4519], ["Si", 0.1667, 0.1667, 0.4519], ["Si", 0.3333, 0.5, 0.4519], ["Si", 0.5, 0.8333, 0.4519], ["Si", 0.5, 0.3333, 0.4519], ["Si", 0.6667, 0.6667, 0.4519], ["Si", 0.8333, 0.0, 0.4519], ["Si", 0.6667, 0.1667, 0.4519], ["Si", 0.8333, 0.5, 0.4519], ["Si", 0.0, 0.8333, 0.4519], ["Si", 0.0, 0.3333, 0.4519], ["C", 1.0, 0.5, 0.4377], ["C", 0.1667, 0.8333, 0.4377], ["C", 0.0, 0.0, 0.4377], ["C", 0.1667, 0.3333, 0.4377], ["C", 0.3333, 0.6667, 0.4377], ["C", 0.3333, 0.1667, 0.4377], ["C", 0.5, 0.5, 0.4377], ["C", 0.6667, 0.8333, 0.4377], ["C", 0.5, 1.0, 0.4377], ["C", 0.6667, 0.3333, 0.4377], ["C", 0.8333, 0.6667, 0.4377], ["C", 0.8333, 0.1667, 0.4377], ["Si", 1.0, 0.5, 0.3946], ["Si", 0.1667, 0.8333, 0.3946], ["Si", 0.0, 0.0, 0.3946], ["Si", 0.1667, 0.3333, 0.3946], ["Si", 0.3333, 0.6667, 0.3946], ["Si", 0.3333, 0.1667, 0.3946], ["Si", 0.5, 0.5, 0.3946], ["Si", 0.6667, 0.8333, 0.3946], ["Si", 0.5, 1.0, 0.3946], ["Si", 0.6667, 0.3333, 0.3946], ["Si", 0.8333, 0.6667, 0.3946], ["Si", 0.8333, 0.1667, 0.3946], ["C", 0.1667, 0.6667, 0.3802], ["C", 0.3333, 0.0, 0.3802], ["C", 0.1667, 0.1667, 0.3802], ["C", 0.3333, 0.5, 0.3802], ["C", 0.5, 0.8333, 0.3802], ["C", 0.5, 0.3333, 0.3802], ["C", 0.6667, 0.6667, 0.3802], ["C", 0.8333, 0.0, 0.3802], ["C", 0.6667, 0.1667, 0.3802], ["C", 0.8333, 0.5, 0.3802], ["C", 0.0, 0.8333, 0.3802], ["C", 0.0, 0.3333, 0.3802], ["H", 0.1667, 0.6667, 0.3559], ["H", 0.3333, 0.0, 0.3559], ["H", 0.1667, 0.1667, 0.3559], ["H", 0.3333, 0.5, 0.3559], ["H", 0.5, 0.8333, 0.3559], ["H", 0.5, 0.3333, 0.3559], ["H", 0.6667, 0.6667, 0.3559], ["H", 0.8333, 0.0, 0.3559], ["H", 0.6667, 0.1667, 0.3559], ["H", 0.8333, 0.5, 0.3559], ["H", 0.0, 0.8333, 0.3559], ["H", 0.0, 0.3333, 0.3559], ["Si", 0.9991, 0.5108, 0.9997], ["Si", 0.162, 0.8301, 0.9994], ["Si", 0.9962, 0.9964, 0.0008], ["Si", 0.1671, 0.3464, 0.0005], ["Si", 0.3375, 0.6757, 0.0036], ["Si", 0.3251, 0.1656, 0.997], ["Si", 0.4949, 0.5014, 0.9986], ["Si", 0.6646, 0.8323, 0.0024], ["Si", 0.5051, 0.003, 1.0], ["Si", 0.6599, 0.3231, 0.9989], ["Si", 0.8267, 0.6645, 0.0016], ["Si", 0.8395, 0.1706, 0.0004], ["C", 0.1672, 0.6701, 0.0152], ["C", 0.3328, 0.0008, 0.0115], ["C", 0.1623, 0.1707, 0.0126], ["C", 0.3336, 0.5047, 0.0154], ["C", 0.5032, 0.8398, 0.0159], ["C", 0.4953, 0.3319, 0.0117], ["C", 0.6609, 0.6645, 0.0153], ["C", 0.8329, 0.9998, 0.0147], ["C", 0.6692, 0.1655, 0.0148], ["C", 0.8263, 0.4961, 0.0135], ["C", 0.9985, 0.8322, 0.0151], ["C", 0.0003, 0.3419, 0.0141], ["Si", 0.1663, 0.6671, 0.0578], ["Si", 0.3333, 0.0003, 0.0564], ["Si", 0.1661, 0.1676, 0.0568], ["Si", 0.3333, 0.5003, 0.0579], ["Si", 0.5009, 0.8351, 0.0584], ["Si", 0.4991, 0.3331, 0.0562], ["Si", 0.6653, 0.6657, 0.0578], ["Si", 0.8334, 0.9999, 0.0577], ["Si", 0.6671, 0.1664, 0.0575], ["Si", 0.8316, 0.4985, 0.057], ["Si", 0.0, 0.8333, 0.0577], ["Si", 0.0002, 0.3353, 0.0574], ["C", 0.1667, 0.5, 0.0715], ["C", 0.3333, 0.8333, 0.0715], ["C", 0.1667, 1.0, 0.0715], ["C", 0.3333, 0.3333, 0.0715], ["C", 0.5, 0.6667, 0.0715], ["C", 0.5, 0.1667, 0.0715], ["C", 0.6667, 0.5, 0.0715], ["C", 0.8333, 0.8333, 0.0715], ["C", 0.6667, 1.0, 0.0715], ["C", 0.8333, 0.3333, 0.0715], ["C", 0.0, 0.6667, 0.0715], ["C", 0.0, 0.1667, 0.0715], ["Si", 0.1667, 0.5, 0.1146], ["Si", 0.3333, 0.8333, 0.1146], ["Si", 0.1667, 1.0, 0.1146], ["Si", 0.3333, 0.3333, 0.1146], ["Si", 0.5, 0.6667, 0.1146], ["Si", 0.5, 0.1667, 0.1146], ["Si", 0.6667, 0.5, 0.1146], ["Si", 0.8333, 0.8333, 0.1146], ["Si", 0.6667, 1.0, 0.1146], ["Si", 0.8333, 0.3333, 0.1146], ["Si", 0.0, 0.6667, 0.1146], ["Si", 0.0, 0.1667, 0.1146], ["C", 0.1667, 0.6667, 0.129], ["C", 0.3333, 0.0, 0.129], ["C", 0.1667, 0.1667, 0.129], ["C", 0.3333, 0.5, 0.129], ["C", 0.5, 0.8333, 0.129], ["C", 0.5, 0.3333, 0.129], ["C", 0.6667, 0.6667, 0.129], ["C", 0.8333, 0.0, 0.129], ["C", 0.6667, 0.1667, 0.129], ["C", 0.8333, 0.5, 0.129], ["C", 0.0, 0.8333, 0.129], ["C", 0.0, 0.3333, 0.129], ["Si", 0.1667, 0.6667, 0.172], ["Si", 0.3333, 0.0, 0.172], ["Si", 0.1667, 0.1667, 0.172], ["Si", 0.3333, 0.5, 0.172], ["Si", 0.5, 0.8333, 0.172], ["Si", 0.5, 0.3333, 0.172], ["Si", 0.6667, 0.6667, 0.172], ["Si", 0.8333, 0.0, 0.172], ["Si", 0.6667, 0.1667, 0.172], ["Si", 0.8333, 0.5, 0.172], ["Si", 0.0, 0.8333, 0.172], ["Si", 0.0, 0.3333, 0.172], ["C", 1.0, 0.5, 0.1862], ["C", 0.1667, 0.8333, 0.1862], ["C", 0.0, 0.0, 0.1862], ["C", 0.1667, 0.3333, 0.1862], ["C", 0.3333, 0.6667, 0.1862], ["C", 0.3333, 0.1667, 0.1862], ["C", 0.5, 0.5, 0.1862], ["C", 0.6667, 0.8333, 0.1862], ["C", 0.5, 1.0, 0.1862], ["C", 0.6667, 0.3333, 0.1862], ["C", 0.8333, 0.6667, 0.1862], ["C", 0.8333, 0.1667, 0.1862], ["Si", 1.0, 0.5, 0.2293], ["Si", 0.1667, 0.8333, 0.2293], ["Si", 0.0, 0.0, 0.2293], ["Si", 0.1667, 0.3333, 0.2293], ["Si", 0.3333, 0.6667, 0.2293], ["Si", 0.3333, 0.1667, 0.2293], ["Si", 0.5, 0.5, 0.2293], ["Si", 0.6667, 0.8333, 0.2293], ["Si", 0.5, 1.0, 0.2293], ["Si", 0.6667, 0.3333, 0.2293], ["Si", 0.8333, 0.6667, 0.2293], ["Si", 0.8333, 0.1667, 0.2293], ["C", 0.1667, 0.6667, 0.2436], ["C", 0.3333, 0.0, 0.2436], ["C", 0.1667, 0.1667, 0.2436], ["C", 0.3333, 0.5, 0.2436], ["C", 0.5, 0.8333, 0.2436], ["C", 0.5, 0.3333, 0.2436], ["C", 0.6667, 0.6667, 0.2436], ["C", 0.8333, 0.0, 0.2436], ["C", 0.6667, 0.1667, 0.2436], ["C", 0.8333, 0.5, 0.2436], ["C", 0.0, 0.8333, 0.2436], ["C", 0.0, 0.3333, 0.2436], ["H", 0.1667, 0.6667, 0.268], ["H", 0.3333, 0.0, 0.268], ["H", 0.1667, 0.1667, 0.268], ["H", 0.3333, 0.5, 0.268], ["H", 0.5, 0.8333, 0.268], ["H", 0.5, 0.3333, 0.268], ["H", 0.6667, 0.6667, 0.268], ["H", 0.8333, 0.0, 0.268], ["H", 0.6667, 0.1667, 0.268], ["H", 0.8333, 0.5, 0.268], ["H", 0.0, 0.8333, 0.268], ["H", 0.0, 0.3333, 0.268], ["Al", 0.9244, 0.0443, 0.8003], ["O", 0.2922, 0.5396, 0.8061], ["O", 0.1371, 0.8026, 0.6604], ["Al", 0.5205, 0.8314, 0.9389], ["O", 0.6134, 0.463, 0.7127], ["O", 0.9608, 0.3308, 0.7164], ["O", 0.839, 0.8531, 0.7975], ["O", 0.4826, 0.9998, 0.6643], ["O", 0.1921, 0.2604, 0.8615], ["B", 0.6868, 0.0502, 0.7285], ["O", 0.6591, 0.1616, 0.9176], ["O", 0.2846, 0.9157, 0.7648], ["B", 0.2654, 0.4985, 0.7759], ["Al", 0.1439, 0.2207, 0.7452], ["B", 0.4067, 0.9762, 0.6911], ["Al", 0.9699, 0.6055, 0.7503], ["O", 0.8179, 0.1165, 0.8066], ["O", 0.6466, 0.3576, 0.6641], ["O", 0.5789, 0.9784, 0.7488], ["Al", 0.3383, 0.54, 0.9457], ["Al", 0.9593, 0.8091, 0.8209], ["B", 0.4691, 0.3755, 0.8058], ["B", 0.7132, 0.3426, 0.7819], ["O", 0.5817, 0.0304, 0.86], ["O", 0.0755, 0.1846, 0.9197], ["O", 0.6368, 0.273, 0.9628], ["B", 0.6904, 0.4152, 0.6921], ["O", 0.7983, 0.6266, 0.8158], ["O", 0.3248, 0.6708, 0.658], ["O", 0.6555, 0.9162, 0.9114], ["O", 0.8985, 0.5195, 0.864], ["O", 0.5395, 0.4224, 0.8332], ["O", 0.8839, 0.1598, 0.6633], ["Al", 0.8749, 0.6592, 0.8878], ["O", 0.9821, 0.388, 0.9139], ["O", 0.9793, 0.9702, 0.6609], ["O", 0.4913, 0.5135, 0.6595], ["B", 0.738, 0.8608, 0.8903], ["O", 0.3395, 0.2533, 0.8037], ["Al", 0.2607, 0.1346, 0.6999], ["O", 0.8135, 0.7984, 0.9085], ["O", 0.9972, 0.6829, 0.9184], ["O", 0.8448, 0.6695, 0.6616], ["O", 0.5334, 0.0061, 0.9609], ["O", 0.1566, 0.4747, 0.867], ["O", 0.3618, 0.6057, 0.7563], ["O", 0.776, 0.0005, 0.7191], ["Al", 0.3217, 0.665, 0.8752], ["O", 0.3215, 0.8359, 0.703], ["B", 0.4134, 0.6571, 0.8176], ["Al", 0.3559, 0.5377, 0.6754], ["Al", 0.9892, 0.8189, 0.6819], ["O", 0.8256, 0.236, 0.8625], ["O", 0.1685, 0.3636, 0.7679], ["O", 0.2817, 0.8135, 0.8772], ["O", 0.6941, 0.5484, 0.8747], ["O", 0.239, 0.5421, 0.707], ["Al", 0.2382, 0.1426, 0.8332], ["O", 0.1228, 0.9518, 0.7087], ["O", 0.1732, 0.3869, 0.9624], ["O", 0.3651, 0.6982, 0.9665], ["B", 0.2409, 0.4087, 0.8636], ["Al", 0.0426, 0.2951, 0.6861], ["O", 0.5463, 0.6642, 0.8162], ["O", 0.8084, 0.4248, 0.7058], ["Al", 0.7153, 0.0838, 0.8881], ["O", 0.5383, 0.4576, 0.7796], ["O", 0.9837, 0.9737, 0.9624], ["Al", 0.6997, 0.1445, 0.8283], ["B", 0.3588, 0.5993, 0.7259], ["Al", 0.4095, 0.9367, 0.8433], ["Al", 0.1706, 0.8935, 0.8756], ["O", 0.292, 0.1477, 0.9605], ["O", 0.6759, 0.8515, 0.6613], ["O", 0.5796, 0.2429, 0.766], ["O", 0.3139, 0.1743, 0.6621], ["O", 0.9903, 0.7999, 0.8615], ["O", 0.1377, 0.8067, 0.9621], ["B", 0.1725, 0.7978, 0.7836], ["Al", 0.682, 0.6645, 0.7911], ["O", 0.3, 0.0343, 0.8509], ["O", 0.8193, 0.6742, 0.9651], ["O", 0.6446, 0.7684, 0.8691], ["O", 0.6964, 0.7115, 0.7525], ["O", 0.8383, 0.8132, 0.7062], ["B", 0.8266, 0.3078, 0.7126], ["Al", 0.8858, 0.8683, 0.7487], ["O", 0.7167, 0.3221, 0.8137], ["O", 0.8189, 0.4524, 0.7668], ["O", 0.4697, 0.5071, 0.962], ["O", 0.1137, 0.1969, 0.7055], ["Al", 0.8155, 0.8164, 0.947], ["O", 0.06, 0.6753, 0.7137], ["Al", 0.4811, 0.0371, 0.7697], ["O", 0.1307, 0.8346, 0.8094], ["Al", 0.1412, 0.0765, 0.9368], ["O", 0.8506, 0.013, 0.8801], ["O", 0.0046, 0.5476, 0.9631], ["O", 0.4812, 0.6321, 0.7087], ["Al", 0.1721, 0.6625, 0.6833], ["O", 0.3875, 0.6652, 0.9145], ["O", 0.3834, 0.5145, 0.8669], ["Al", 0.195, 0.8573, 0.728], ["Al", 0.7404, 0.4739, 0.8403], ["B", 0.0394, 0.6751, 0.9467], ["O", 0.6637, 0.8265, 0.9643], ["O", 0.5039, 0.0285, 0.8088], ["Al", 0.0059, 0.2835, 0.9384], ["O", 0.1924, 0.3716, 0.6597], ["O", 0.1362, 0.0088, 0.9], ["O", 0.7031, 0.1795, 0.7171], ["O", 0.0329, 0.5042, 0.662], ["Al", 0.828, 0.9699, 0.6829], ["Al", 0.5726, 0.5923, 0.8558], ["Al", 0.5091, 0.3451, 0.7457], ["O", 0.3909, 0.7459, 0.8373], ["Al", 0.658, 0.6576, 0.7142], ["O", 0.0475, 0.038, 0.8296], ["Al", 0.959, 0.404, 0.876], ["Al", 0.0402, 0.0987, 0.8814], ["O", 0.3256, 0.2459, 0.7361], ["B", 0.6176, 0.1559, 0.9454], ["O", 0.0043, 0.0596, 0.7628], ["O", 0.4009, 0.079, 0.7087], ["O", 0.9785, 0.7743, 0.7559], ["O", 0.8653, 0.1788, 0.964], ["O", 0.1276, 0.662, 0.7732]]}, "structure_after_r2scan": {"lattice_angstrom": [[9.228, 5.328, 0.0], [-9.228, 5.328, 0.0], [0.0, 0.0, 43.925]], "sites_fractional": [["Si", 0.0055, 0.5007, 0.6249], ["Si", 0.1628, 0.8284, 0.6228], ["Si", 0.9978, 0.9954, 0.6228], ["Si", 0.1718, 0.3384, 0.6224], ["Si", 0.3336, 0.6695, 0.6207], ["Si", 0.3291, 0.1666, 0.6258], ["Si", 0.5014, 0.5012, 0.6228], ["Si", 0.6673, 0.8334, 0.6241], ["Si", 0.4964, 0.9983, 0.6267], ["Si", 0.6646, 0.3367, 0.6263], ["Si", 0.8341, 0.6648, 0.6243], ["Si", 0.8431, 0.1651, 0.6257], ["C", 0.1665, 0.6665, 0.608], ["C", 0.332, 0.9998, 0.6111], ["C", 0.1645, 0.1665, 0.6101], ["C", 0.3357, 0.5025, 0.6079], ["C", 0.5019, 0.8367, 0.6098], ["C", 0.4985, 0.3312, 0.6102], ["C", 0.6687, 0.6672, 0.6096], ["C", 0.8336, 0.999, 0.6091], ["C", 0.6696, 0.1672, 0.6143], ["C", 0.8342, 0.4975, 0.611], ["C", 0.9996, 0.8318, 0.6086], ["C", 0.0014, 0.3331, 0.6099], ["Si", 0.1661, 0.6665, 0.5659], ["Si", 0.3332, 1.0, 0.5674], ["Si", 0.1661, 0.1664, 0.5668], ["Si", 0.3337, 0.5002, 0.5658], ["Si", 0.5006, 0.8345, 0.5668], ["Si", 0.4997, 0.3326, 0.5671], ["Si", 0.6673, 0.6669, 0.5668], ["Si", 0.8334, 1.0, 0.5665], ["Si", 0.6674, 0.1668, 0.5682], ["Si", 0.8332, 0.4992, 0.5674], ["Si", 0.9997, 0.8329, 0.5663], ["Si", 0.9997, 0.3329, 0.5668], ["C", 0.1667, 0.5, 0.5524], ["C", 0.3333, 0.8333, 0.5524], ["C", 0.1667, 1.0, 0.5524], ["C", 0.3333, 0.3333, 0.5524], ["C", 0.5, 0.6667, 0.5524], ["C", 0.5, 0.1667, 0.5524], ["C", 0.6667, 0.5, 0.5524], ["C", 0.8333, 0.8333, 0.5524], ["C", 0.6667, 1.0, 0.5524], ["C", 0.8333, 0.3333, 0.5524], ["C", 0.0, 0.6667, 0.5524], ["C", 0.0, 0.1667, 0.5524], ["Si", 0.1667, 0.5, 0.5092], ["Si", 0.3333, 0.8333, 0.5092], ["Si", 0.1667, 1.0, 0.5092], ["Si", 0.3333, 0.3333, 0.5092], ["Si", 0.5, 0.6667, 0.5092], ["Si", 0.5, 0.1667, 0.5092], ["Si", 0.6667, 0.5, 0.5092], ["Si", 0.8333, 0.8333, 0.5092], ["Si", 0.6667, 1.0, 0.5092], ["Si", 0.8333, 0.3333, 0.5092], ["Si", 0.0, 0.6667, 0.5092], ["Si", 0.0, 0.1667, 0.5092], ["C", 0.1667, 0.6667, 0.4949], ["C", 0.3333, 0.0, 0.4949], ["C", 0.1667, 0.1667, 0.4949], ["C", 0.3333, 0.5, 0.4949], ["C", 0.5, 0.8333, 0.4949], ["C", 0.5, 0.3333, 0.4949], ["C", 0.6667, 0.6667, 0.4949], ["C", 0.8333, 0.0, 0.4949], ["C", 0.6667, 0.1667, 0.4949], ["C", 0.8333, 0.5, 0.4949], ["C", 0.0, 0.8333, 0.4949], ["C", 0.0, 0.3333, 0.4949], ["Si", 0.1667, 0.6667, 0.4519], ["Si", 0.3333, 0.0, 0.4519], ["Si", 0.1667, 0.1667, 0.4519], ["Si", 0.3333, 0.5, 0.4519], ["Si", 0.5, 0.8333, 0.4519], ["Si", 0.5, 0.3333, 0.4519], ["Si", 0.6667, 0.6667, 0.4519], ["Si", 0.8333, 0.0, 0.4519], ["Si", 0.6667, 0.1667, 0.4519], ["Si", 0.8333, 0.5, 0.4519], ["Si", 0.0, 0.8333, 0.4519], ["Si", 0.0, 0.3333, 0.4519], ["C", 1.0, 0.5, 0.4377], ["C", 0.1667, 0.8333, 0.4377], ["C", 0.0, 0.0, 0.4377], ["C", 0.1667, 0.3333, 0.4377], ["C", 0.3333, 0.6667, 0.4377], ["C", 0.3333, 0.1667, 0.4377], ["C", 0.5, 0.5, 0.4377], ["C", 0.6667, 0.8333, 0.4377], ["C", 0.5, 1.0, 0.4377], ["C", 0.6667, 0.3333, 0.4377], ["C", 0.8333, 0.6667, 0.4377], ["C", 0.8333, 0.1667, 0.4377], ["Si", 1.0, 0.5, 0.3946], ["Si", 0.1667, 0.8333, 0.3946], ["Si", 0.0, 0.0, 0.3946], ["Si", 0.1667, 0.3333, 0.3946], ["Si", 0.3333, 0.6667, 0.3946], ["Si", 0.3333, 0.1667, 0.3946], ["Si", 0.5, 0.5, 0.3946], ["Si", 0.6667, 0.8333, 0.3946], ["Si", 0.5, 1.0, 0.3946], ["Si", 0.6667, 0.3333, 0.3946], ["Si", 0.8333, 0.6667, 0.3946], ["Si", 0.8333, 0.1667, 0.3946], ["C", 0.1667, 0.6667, 0.3802], ["C", 0.3333, 0.0, 0.3802], ["C", 0.1667, 0.1667, 0.3802], ["C", 0.3333, 0.5, 0.3802], ["C", 0.5, 0.8333, 0.3802], ["C", 0.5, 0.3333, 0.3802], ["C", 0.6667, 0.6667, 0.3802], ["C", 0.8333, 0.0, 0.3802], ["C", 0.6667, 0.1667, 0.3802], ["C", 0.8333, 0.5, 0.3802], ["C", 0.0, 0.8333, 0.3802], ["C", 0.0, 0.3333, 0.3802], ["H", 0.1667, 0.6667, 0.3559], ["H", 0.3333, 0.0, 0.3559], ["H", 0.1667, 0.1667, 0.3559], ["H", 0.3333, 0.5, 0.3559], ["H", 0.5, 0.8333, 0.3559], ["H", 0.5, 0.3333, 0.3559], ["H", 0.6667, 0.6667, 0.3559], ["H", 0.8333, 0.0, 0.3559], ["H", 0.6667, 0.1667, 0.3559], ["H", 0.8333, 0.5, 0.3559], ["H", 0.0, 0.8333, 0.3559], ["H", 0.0, 0.3333, 0.3559], ["Si", 0.9999, 0.5081, 0.9997], ["Si", 0.1627, 0.8283, 0.9992], ["Si", 0.9971, 0.995, 0.0004], ["Si", 0.1676, 0.3433, 0.0003], ["Si", 0.3372, 0.6734, 0.0033], ["Si", 0.3255, 0.1635, 0.9964], ["Si", 0.4962, 0.4999, 0.9985], ["Si", 0.6653, 0.8305, 0.0023], ["Si", 0.5055, 0.0011, 0.9996], ["Si", 0.6607, 0.3213, 0.9983], ["Si", 0.8277, 0.6628, 0.0012], ["Si", 0.8405, 0.1685, 0.9999], ["C", 0.1677, 0.6683, 0.0152], ["C", 0.3334, 0.9994, 0.0113], ["C", 0.163, 0.1688, 0.0124], ["C", 0.3338, 0.5028, 0.0152], ["C", 0.5033, 0.8378, 0.0156], ["C", 0.4961, 0.3301, 0.0114], ["C", 0.6622, 0.6631, 0.0152], ["C", 0.8336, 0.9983, 0.0144], ["C", 0.67, 0.164, 0.0145], ["C", 0.8269, 0.4943, 0.0133], ["C", 0.9994, 0.8312, 0.0149], ["C", 0.001, 0.3398, 0.014], ["Si", 0.1664, 0.6668, 0.0577], ["Si", 0.3334, 0.9999, 0.0562], ["Si", 0.166, 0.1672, 0.0566], ["Si", 0.3333, 0.5, 0.0577], ["Si", 0.501, 0.8348, 0.0582], ["Si", 0.4992, 0.3327, 0.056], ["Si", 0.6654, 0.6653, 0.0576], ["Si", 0.8335, 0.9996, 0.0575], ["Si", 0.6674, 0.1661, 0.0572], ["Si", 0.8315, 0.4981, 0.0568], ["Si", 0.0001, 0.833, 0.0574], ["Si", 0.0002, 0.335, 0.0572], ["C", 0.1667, 0.5, 0.0715], ["C", 0.3333, 0.8333, 0.0715], ["C", 0.1667, 1.0, 0.0715], ["C", 0.3333, 0.3333, 0.0715], ["C", 0.5, 0.6667, 0.0715], ["C", 0.5, 0.1667, 0.0715], ["C", 0.6667, 0.5, 0.0715], ["C", 0.8333, 0.8333, 0.0715], ["C", 0.6667, 1.0, 0.0715], ["C", 0.8333, 0.3333, 0.0715], ["C", 0.0, 0.6667, 0.0715], ["C", 0.0, 0.1667, 0.0715], ["Si", 0.1667, 0.5, 0.1146], ["Si", 0.3333, 0.8333, 0.1146], ["Si", 0.1667, 1.0, 0.1146], ["Si", 0.3333, 0.3333, 0.1146], ["Si", 0.5, 0.6667, 0.1146], ["Si", 0.5, 0.1667, 0.1146], ["Si", 0.6667, 0.5, 0.1146], ["Si", 0.8333, 0.8333, 0.1146], ["Si", 0.6667, 1.0, 0.1146], ["Si", 0.8333, 0.3333, 0.1146], ["Si", 0.0, 0.6667, 0.1146], ["Si", 0.0, 0.1667, 0.1146], ["C", 0.1667, 0.6667, 0.129], ["C", 0.3333, 0.0, 0.129], ["C", 0.1667, 0.1667, 0.129], ["C", 0.3333, 0.5, 0.129], ["C", 0.5, 0.8333, 0.129], ["C", 0.5, 0.3333, 0.129], ["C", 0.6667, 0.6667, 0.129], ["C", 0.8333, 0.0, 0.129], ["C", 0.6667, 0.1667, 0.129], ["C", 0.8333, 0.5, 0.129], ["C", 0.0, 0.8333, 0.129], ["C", 0.0, 0.3333, 0.129], ["Si", 0.1667, 0.6667, 0.172], ["Si", 0.3333, 0.0, 0.172], ["Si", 0.1667, 0.1667, 0.172], ["Si", 0.3333, 0.5, 0.172], ["Si", 0.5, 0.8333, 0.172], ["Si", 0.5, 0.3333, 0.172], ["Si", 0.6667, 0.6667, 0.172], ["Si", 0.8333, 0.0, 0.172], ["Si", 0.6667, 0.1667, 0.172], ["Si", 0.8333, 0.5, 0.172], ["Si", 0.0, 0.8333, 0.172], ["Si", 0.0, 0.3333, 0.172], ["C", 1.0, 0.5, 0.1862], ["C", 0.1667, 0.8333, 0.1862], ["C", 0.0, 0.0, 0.1862], ["C", 0.1667, 0.3333, 0.1862], ["C", 0.3333, 0.6667, 0.1862], ["C", 0.3333, 0.1667, 0.1862], ["C", 0.5, 0.5, 0.1862], ["C", 0.6667, 0.8333, 0.1862], ["C", 0.5, 1.0, 0.1862], ["C", 0.6667, 0.3333, 0.1862], ["C", 0.8333, 0.6667, 0.1862], ["C", 0.8333, 0.1667, 0.1862], ["Si", 1.0, 0.5, 0.2293], ["Si", 0.1667, 0.8333, 0.2293], ["Si", 0.0, 0.0, 0.2293], ["Si", 0.1667, 0.3333, 0.2293], ["Si", 0.3333, 0.6667, 0.2293], ["Si", 0.3333, 0.1667, 0.2293], ["Si", 0.5, 0.5, 0.2293], ["Si", 0.6667, 0.8333, 0.2293], ["Si", 0.5, 1.0, 0.2293], ["Si", 0.6667, 0.3333, 0.2293], ["Si", 0.8333, 0.6667, 0.2293], ["Si", 0.8333, 0.1667, 0.2293], ["C", 0.1667, 0.6667, 0.2436], ["C", 0.3333, 0.0, 0.2436], ["C", 0.1667, 0.1667, 0.2436], ["C", 0.3333, 0.5, 0.2436], ["C", 0.5, 0.8333, 0.2436], ["C", 0.5, 0.3333, 0.2436], ["C", 0.6667, 0.6667, 0.2436], ["C", 0.8333, 0.0, 0.2436], ["C", 0.6667, 0.1667, 0.2436], ["C", 0.8333, 0.5, 0.2436], ["C", 0.0, 0.8333, 0.2436], ["C", 0.0, 0.3333, 0.2436], ["H", 0.1667, 0.6667, 0.268], ["H", 0.3333, 0.0, 0.268], ["H", 0.1667, 0.1667, 0.268], ["H", 0.3333, 0.5, 0.268], ["H", 0.5, 0.8333, 0.268], ["H", 0.5, 0.3333, 0.268], ["H", 0.6667, 0.6667, 0.268], ["H", 0.8333, 0.0, 0.268], ["H", 0.6667, 0.1667, 0.268], ["H", 0.8333, 0.5, 0.268], ["H", 0.0, 0.8333, 0.268], ["H", 0.0, 0.3333, 0.268], ["Al", 0.9336, 0.0275, 0.8032], ["O", 0.3028, 0.5285, 0.8069], ["O", 0.1367, 0.7995, 0.6599], ["Al", 0.5215, 0.8263, 0.9391], ["O", 0.6171, 0.4545, 0.7132], ["O", 0.9648, 0.3253, 0.716], ["O", 0.8599, 0.8373, 0.8004], ["O", 0.4815, 0.9925, 0.6639], ["O", 0.2134, 0.262, 0.8636], ["B", 0.6913, 0.0417, 0.7283], ["O", 0.666, 0.1578, 0.9174], ["O", 0.2895, 0.8974, 0.7649], ["B", 0.2733, 0.486, 0.777], ["Al", 0.1485, 0.2089, 0.7465], ["B", 0.4087, 0.9736, 0.6911], ["Al", 0.9793, 0.5858, 0.7506], ["O", 0.818, 0.0911, 0.8069], ["O", 0.6452, 0.3542, 0.6635], ["O", 0.5822, 0.9675, 0.7482], ["Al", 0.3398, 0.536, 0.9459], ["Al", 0.9645, 0.7722, 0.821], ["B", 0.4759, 0.3639, 0.8059], ["B", 0.7182, 0.3266, 0.7818], ["O", 0.5883, 0.0242, 0.8602], ["O", 0.076, 0.1778, 0.9181], ["O", 0.6382, 0.2695, 0.9622], ["B", 0.6903, 0.4061, 0.6917], ["O", 0.8037, 0.6006, 0.8146], ["O", 0.326, 0.666, 0.6582], ["O", 0.6543, 0.9059, 0.911], ["O", 0.9057, 0.5087, 0.8635], ["O", 0.5449, 0.4098, 0.8336], ["O", 0.8868, 0.1558, 0.663], ["Al", 0.8818, 0.648, 0.8879], ["O", 0.989, 0.3843, 0.9137], ["O", 0.9799, 0.9677, 0.6606], ["O", 0.4913, 0.5097, 0.6593], ["B", 0.7428, 0.8526, 0.8903], ["O", 0.3455, 0.2427, 0.8039], ["Al", 0.2657, 0.1275, 0.7002], ["O", 0.8162, 0.7897, 0.9086], ["O", 0.0046, 0.6772, 0.9181], ["O", 0.8457, 0.6687, 0.6611], ["O", 0.5354, 0.0032, 0.9604], ["O", 0.1658, 0.4679, 0.8672], ["O", 0.3713, 0.5914, 0.7572], ["O", 0.7817, 0.9943, 0.7188], ["Al", 0.33, 0.6596, 0.8753], ["O", 0.3192, 0.8345, 0.7028], ["B", 0.4238, 0.6472, 0.8183], ["Al", 0.3589, 0.5341, 0.6759], ["Al", 0.9917, 0.8193, 0.6805], ["O", 0.8352, 0.2265, 0.8621], ["O", 0.1729, 0.3521, 0.7689], ["O", 0.2883, 0.8065, 0.8767], ["O", 0.7021, 0.538, 0.8747], ["O", 0.2488, 0.5354, 0.708], ["Al", 0.2522, 0.1448, 0.8356], ["O", 0.1265, 0.9427, 0.7087], ["O", 0.1748, 0.3812, 0.962], ["O", 0.3645, 0.6945, 0.9662], ["B", 0.2544, 0.406, 0.865], ["Al", 0.0459, 0.2826, 0.6869], ["O", 0.557, 0.6542, 0.8164], ["O", 0.8083, 0.4128, 0.7044], ["Al", 0.7212, 0.0761, 0.8884], ["O", 0.5468, 0.4453, 0.7798], ["O", 0.9844, 0.9716, 0.9618], ["Al", 0.7062, 0.1294, 0.8283], ["B", 0.368, 0.5904, 0.7268], ["Al", 0.4164, 0.9285, 0.8434], ["Al", 0.1776, 0.8874, 0.8757], ["O", 0.2911, 0.1442, 0.96], ["O", 0.6772, 0.848, 0.6608], ["O", 0.5839, 0.229, 0.766], ["O", 0.3103, 0.1669, 0.662], ["O", 0.9972, 0.787, 0.8612], ["O", 0.1401, 0.8034, 0.9619], ["B", 0.1829, 0.779, 0.7843], ["Al", 0.6918, 0.6519, 0.792], ["O", 0.3077, 0.0268, 0.8507], ["O", 0.8213, 0.6716, 0.9647], ["O", 0.6541, 0.7613, 0.8683], ["O", 0.7143, 0.7053, 0.7538], ["O", 0.8458, 0.8068, 0.7069], ["B", 0.8291, 0.2989, 0.7121], ["Al", 0.9028, 0.8579, 0.7489], ["O", 0.7227, 0.3063, 0.8135], ["O", 0.825, 0.4335, 0.766], ["O", 0.4726, 0.5056, 0.9619], ["O", 0.1166, 0.1867, 0.7067], ["Al", 0.8167, 0.8132, 0.9468], ["O", 0.0656, 0.6564, 0.7144], ["Al", 0.4845, 0.0223, 0.77], ["O", 0.14, 0.8143, 0.8102], ["Al", 0.1419, 0.072, 0.9357], ["O", 0.8528, 0.0043, 0.8805], ["O", 0.0068, 0.5435, 0.9631], ["O", 0.4919, 0.629, 0.7096], ["Al", 0.1746, 0.6599, 0.6825], ["O", 0.3906, 0.6593, 0.9146], ["O", 0.3955, 0.5147, 0.8674], ["Al", 0.185, 0.8386, 0.7293], ["Al", 0.7429, 0.4546, 0.841], ["B", 0.0438, 0.671, 0.9469], ["O", 0.6648, 0.823, 0.9641], ["O", 0.5102, 0.0149, 0.8087], ["Al", 0.0089, 0.2762, 0.9379], ["O", 0.192, 0.3671, 0.6601], ["O", 0.14, 0.002, 0.8992], ["O", 0.7067, 0.1701, 0.7167], ["O", 0.0354, 0.506, 0.6612], ["Al", 0.8281, 0.9647, 0.6824], ["Al", 0.5814, 0.5836, 0.8566], ["Al", 0.5137, 0.3313, 0.7458], ["O", 0.4009, 0.7382, 0.8372], ["Al", 0.6669, 0.6518, 0.7154], ["O", 0.0591, 0.0492, 0.8346], ["Al", 0.9679, 0.3951, 0.8757], ["Al", 0.0436, 0.0898, 0.8786], ["O", 0.3296, 0.2378, 0.7366], ["B", 0.622, 0.1525, 0.9452], ["O", 0.0123, 0.0448, 0.7645], ["O", 0.4113, 0.0828, 0.7078], ["O", 0.9972, 0.7638, 0.7551], ["O", 0.868, 0.1758, 0.9636], ["O", 0.1344, 0.6424, 0.7739]]}, "definitions": "The barrier for holes is the channel's valence edge less the insulator's, and that for electrons is the insulator's conduction edge less the channel's. By our own rule, the glass's valence edge passes over one filled level for every 20 anions, which in oxides usually puts it 0.2 to 0.7 eV under the highest, and with nitrogen can put it further. Its conduction edge passes over up to as many empty levels that are spread over fewer than ten atoms.", "run_times": ["r²SCAN and HSE06 on the channel's crystal (8 atoms): 8 s on 16 vCPUs (Intel Xeon).", "melt, quench and vibrations of the glass with PET-MAD, 6 runs (125 atoms): 1,975 to 2,068 s each on 4 vCPUs (AMD EPYC).", "r²SCAN relaxation of the glass in the DFT code, 6 runs (125 atoms): 173 to 475 s each on 16 vCPUs (AMD EPYC, Intel Xeon).", "levels of the glass in the DFT code, once with HSE06 and twice with dielectric-dependent PBE0, 6 runs (125 atoms): 209 to 806 s each on 16 vCPUs (AMD EPYC).", "melt and quench of the insulator on the channel with PET-MAD, 10 runs (295 atoms): 1,276 to 2,030 s each on 16 vCPUs (AMD EPYC).", "r²SCAN relaxation of the stack in the DFT code, 10 runs (391 atoms): 127 to 866 s each on 16 vCPUs (AMD EPYC, Intel Xeon)."]}